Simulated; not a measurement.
{"formula": "Ba4B2ON4", "space_group": "Cmce", "property": "relaxed structure and formation energy", "method": {"name": "r²SCAN", "program": "dft", "known_error": "On compounds other than oxides and halides in our tests, it missed measured formation enthalpies by 0.06 eV per atom and volumes by 1.6% on average. Its competing phases and elements may have used any of our builds. Put on one zero, their energies agreed within 0.13 meV per atom in nine of ten, but about one magnetic run in fifty ended in another state."}, "notes": ["A learned potential took the relaxation's first steps, and DFT finished it. No distortion of lower symmetry was looked for, except any that an order of spins or orbitals brings, so the crystal may be unstable against one.", "The hull is built from a list of measured and predicted phases of these elements, in the same method. Most of those were relaxed by a learned potential and then loosely by DFT, which in a few left the potential's cell as it was.", "A label such as Ba1 counts that element's sites, in the structure's order.", "The formation energy is relative to bcc Ba, α-rhombohedral B, O₂ molecules and N₂ molecules.", "Our list of phases has no other structure of this formula, so none was compared.", "The gap in r²SCAN is typically 20 to 30% too narrow, by our tests."], "values": {"formation_energy_eV_per_atom": -1.505, "energy_above_hull_meV_per_atom": 0, "cohesive_energy_eV_per_atom": 5.37, "band_gap_eV": 3.24, "gap_is_direct": false, "least_direct_gap_eV": 3.46, "density_g_per_cm3": 5.06, "volume_Å3_per_atom": 19.2, "magnetic_order": "none", "dimensions_of_bonding": 3, "is_polar": false, "nearest_neighbours_Å": {"B–N": 1.34, "Ba–O": 2.65}, "neighbours": {"Ba1": "1 O at 2.75 Å, 6 N (2 at 2.93, 2 at 2.95 and 2 at 3.31 Å) and 1 B at 2.98 Å [4 more B at 3.69 to 3.71 Å]", "Ba2": "2 O at 2.65 Å, 6 N (2 at 2.80 and 4 at 3.21 Å) and 2 B at 2.96 Å [2 more B at 3.84 Å]", "B": "2 N at 1.34 Å (175° apart)", "O": "6 Ba (4 at 2.65 and 2 at 2.75 Å)", "N": "1 B at 1.34 Å and 6 Ba at 2.80 to 3.31 Å"}, "shortest_distances_of_other_pairs_Å": {"Ba–Ba": 3.74}, "lowest_mixture_of_other_formulas": [{"formula": "Ba3B2N4", "space_group": "P2_12_12_1", "share_of_atoms": 0.818, "formation_energy_eV_per_atom": -1.225, "structure_is_from": "the Materials Project"}, {"formula": "BaO", "space_group": "Fm-3m", "share_of_atoms": 0.182, "formation_energy_eV_per_atom": -2.759, "structure_is_from": "the Materials Project"}], "energy_above_that_mixture_meV_per_atom": -2}, "measured": ["Measured at an unlisted temperature: a = 15.753 Å, b = 7.291 Å and c = 7.319 Å (Zeitschrift für Kristallographie 209, 181, 1994; COD 8103440). The relaxed volume is 0.5% larger. In the measured cell, the relaxed fractional coordinates put every atom within 0.09 Å of its measured place.", "Measured on Ba4(BN2)2O (orthorhombic): density 5.081 g/cm³ (calculated from X-ray cell).", "Measured: volume 19.11 Å³/atom (diffraction)."], "structure": {"cell": {"a": 15.813, "b": 7.295, "c": 7.323}, "sites": [["Ba", "8d", 0.1741, 0, 0], ["Ba", "8f", 0, 0.1936, 0.3065], ["B", "8d", 0.3623, 0, 0], ["O", "4a", 0, 0, 0], ["N", "16g", 0.1342, 0.13, 0.6289]], "relaxed_in": "r²SCAN", "before_relaxation": {"source": "a measured one from the Crystallography Open Database", "space_group": "Cmce", "cell": {"a": 15.753, "b": 7.291, "c": 7.319}, "sites": [["Ba", "8d", 0.1748, 0, 0], ["Ba", "8f", 0, 0.1941, 0.3058], ["B", "8d", 0.364, 0, 0], ["O", "4a", 0, 0, 0], ["N", "16g", 0.129, 0.13, 0.631]]}}, "notes_on_the_results": {"notes": ["Through its 1 O and 6 N, Ba1 shares faces with 4 Ba, edges with 6 Ba, and corners with 11 Ba. Through its 2 O and 6 N, Ba2 shares faces with 9 Ba, edges with 2 Ba, and corners with 8 Ba. That count leaves out B.", "The relaxed crystal is itself among the listed phases, one from the Materials Project, and the Materials Project or the COD lists a sample in its space group.", "No moments survive from a start with parallel spins.", "The band gap is indirect, from the zone-boundary point k = (0.5, 0.5, 0.5) to a point near k = (0, 0.25, 0). The least direct gap lies at a point near k = (0, 0.25, 0). Here k is in the reciprocal axes of the conventional cell."]}, "run_times": {"relaxation_and_ground_state": ["r²SCAN single point, 2 runs (22 atoms): 21 s (90 k-points) and 22 s (36 k-points, spin-polarised) on 4 vCPUs (AMD EPYC).", "r²SCAN relaxation (22 atoms, 36 k-points, 5 steps): 10 s on 16 vCPUs (AMD EPYC).", "r²SCAN single point with band energies, 3 runs (22 atoms, 36 k-points): from 8 s (bands at 18 k-points) to 9 s (bands at 23 k-points) on 16 vCPUs (AMD EPYC), summing to 26 s.", "Together these used 12 vCPU-minutes."]}}